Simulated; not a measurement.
{"formula": "Ta5S8", "space_group": "C2/m", "property": "Bader charges", "method": {"name": "r²SCAN+rVV10, with Bader's analysis of the density", "program": "our DFT code", "known_error": "In our tests on over 100 crystals, our DFT code's and VASP's mean charges of an element differed by 0.01 e in the median, and by about 0.3 e at most, in perchlorates, where our DFT code's match a calculation with all the electrons."}, "notes": ["Sites are numbered by element in the order of the structure's list, and are given only where an element's atoms differ by 0.05 e or more.", "A Bader charge is not an oxidation state: in a salt it's usually smaller, and in an alloy it also counts how the atoms share the space.", "Our own script averages the atoms' charges, and gives any maximum of the density on a bond between two like atoms of a non-metal or metalloid to those atoms.", "Electrons between the atoms, as in an electride, count as an atom's unless the density has a maximum there.", "The values leave out spin–orbit coupling."], "caution": "The crystal's structure or ground state is in some doubt; see the notes after the results.", "structure": {"cell": {"a": 25.487, "b": 3.261, "c": 5.747, "beta": 102.03}, "sites": [["Ta", "2a", 0, 0, 0], ["Ta", "4i", 0.1293, 0, 0.1302], ["Ta", "4i", 0.3717, 0, 0.3631], ["S", "4i", 0.0637, 0, 0.7393], ["S", "4i", 0.1914, 0, 0.8587], ["S", "4i", 0.3093, 0, 0.6411], ["S", "4i", 0.4371, 0, 0.7548]], "relaxed_in": "r²SCAN+rVV10", "starting_structure": "a calculated one from the Materials Project"}, "values": {"mean_charges_e": {"Ta": 1.64, "S": -1.03}, "charges_of_unlike_sites_e": {"Ta1": 1.69, "Ta2": 1.63, "Ta3": 1.63, "S1": -1.1, "S2": -0.88, "S3": -0.9, "S4": -1.22}, "mean_basin_volumes_Å3": {"Ta": 13.2, "S": 21.0}}, "ground_state": {"method": "r²SCAN+rVV10", "program": "our DFT code", "energy_above_hull_meV_per_atom": 35, "magnetic_order": "antiferromagnetic"}, "notes_on_the_results": {"notes": ["The remaining notes are on the crystal's structure and ground state.", "The crystal lies 35 meV per atom above another structure of this formula, one built by analogy with a form of Nb₄VS₈, in space group P6_3/mmc.", "Only some starts reach its moments, and DFT often gives such a metal moments that the real one lacks, so this one's may not be real.", "Spin–orbit coupling takes the ground state's largest spin moment from 0.18 to 0.12 μB."]}, "run_times": {"this_property": ["Our DFT code, r²SCAN+rVV10 single point with Bader charges (26 atoms, 280 k-points, spin-polarised): 2.8 min on 16 vCPUs (AMD EPYC)."]}}